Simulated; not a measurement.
{"formula": "Ca2YZn4Si4", "space_group": "Immm", "property": "relaxed structure and formation energy", "method": {"name": "r²SCAN", "program": "dft", "known_error": "On alloys and other crystals with few anions or none in our tests, it missed measured formation enthalpies by 0.05 eV per atom and volumes by 1.5% on average. Its competing phases and elements may have used one too. Put on one zero, their energies agreed within 0.13 meV per atom in nine of ten, but about one magnetic run in fifty ended in another state."}, "notes": ["A learned potential took the relaxation's first steps, and DFT finished it. No distortion of lower symmetry was looked for, except any that an order of spins or orbitals brings, so the crystal may be unstable against one.", "The hull is built from a list of measured and predicted phases of these elements, in the same method. Most of those were relaxed by a learned potential and then loosely by DFT, which in a few left the potential's cell as it was.", "In our tests the cohesive energies of 22 transition metals missed by 0.4 eV per atom on average, and a compound carries its elements' errors in proportion.", "The states at the Fermi level are averaged over about 0.1 eV.", "A label such as Zn1 counts that element's sites, in the structure's order.", "Our list of phases has no other structure of this formula, so none was compared."], "values": {"formation_energy_eV_per_atom": -0.501, "energy_above_hull_meV_per_atom": 5, "cohesive_energy_eV_per_atom": 3.49, "band_gap_eV": 0.0, "states_at_fermi_level_per_eV_per_atom": 0.32, "unenhanced_sommerfeld_coefficient_mJ_per_K2_per_mol_of_atoms": 0.75, "density_g_per_cm3": 4.31, "volume_Å3_per_atom": 19.01, "magnetic_order": "none", "dimensions_of_bonding": 3, "is_polar": false, "nearest_neighbours_Å": {"Si–Si": 2.32, "Zn–Si": 2.37, "Ca–Si": 3.12, "Y–Zn": 3.12}, "neighbours": {"Ca": "6 Si (4 at 3.12 and 2 at 3.19 Å) and 8 Zn (4 at 3.17, 2 at 3.30 and 2 at 3.31 Å)", "Y": "4 Zn at 3.12 Å and 8 Si at 3.13 Å", "Zn1": "3 Si (2 at 2.37 and 1 at 2.39 Å), 2 Y at 3.12 Å and 4 Ca at 3.17 Å", "Zn2": "4 Si (2 at 2.51 and 2 at 2.53 Å), 4 Zn at 2.91 Å and 4 Ca (2 at 3.30 and 2 at 3.31 Å)", "Si1": "5 Zn (1 at 2.39, 2 at 2.51 and 2 at 2.53 Å) and 4 Ca at 3.12 Å", "Si2": "1 Si at 2.32 Å, 2 Zn at 2.37 Å, 4 Y at 3.13 Å and 2 Ca at 3.19 Å"}, "lowest_mixture_of_other_formulas": [{"formula": "Ca2Zn5Si3", "space_group": "P4mm", "share_of_atoms": 0.455, "formation_energy_eV_per_atom": -0.361, "structure_is_by_analogy": true}, {"formula": "Y3Zn2Si4", "space_group": "C2/m", "share_of_atoms": 0.273, "formation_energy_eV_per_atom": -0.728, "structure_is_from": "Alexandria"}, {"formula": "Ca3Zn2Si4", "space_group": "P-62m", "share_of_atoms": 0.136, "formation_energy_eV_per_atom": -0.519, "structure_is_from": "our own calculations"}, {"formula": "CaZnSi", "space_group": "P6_3/mmc", "share_of_atoms": 0.136, "formation_energy_eV_per_atom": -0.53, "structure_is_from": "the Materials Project"}], "energy_above_that_mixture_meV_per_atom": 5}, "structure": {"cell": {"a": 4.117, "b": 4.11, "c": 24.719}, "sites": [["Ca", "4i", 0, 0, 0.3545], ["Y", "2b", 0, 0.5, 0.5], ["Zn", "4i", 0, 0, 0.0946], ["Zn", "4j", 0.5, 0, 0.2503], ["Si", "4i", 0, 0, 0.1911], ["Si", "4j", 0.5, 0, 0.4531]], "relaxed_in": "r²SCAN", "before_relaxation": {"source": "a calculated one from the Open Quantum Materials Database", "space_group": "Immm", "cell": {"a": 4.115, "b": 4.132, "c": 24.899}, "sites": [["Ca", "4i", 0, 0, 0.3544], ["Y", "2b", 0, 0.5, 0.5], ["Zn", "4i", 0, 0, 0.0946], ["Zn", "4j", 0.5, 0, 0.2501], ["Si", "4i", 0, 0, 0.1908], ["Si", "4j", 0.5, 0, 0.4534]]}}, "notes_on_the_results": {"notes": ["The formation energy is relative to fcc Ca, hcp Y (ferromagnetic in r²SCAN, unlike the real metal; the moments lower that metal by about 40 meV per Y atom), hcp Zn and diamond Si.", "The relaxed crystal is itself among the listed phases, one from OQMD.", "No lower state came from starting with parallel spins."]}, "run_times": {"relaxation_and_ground_state": ["The learned potential PET-MAD, first guess at the structure, which DFT may not use (11 atoms): 13 s on 4 vCPUs (AMD EPYC).", "r²SCAN single point, 4 runs (11 atoms): from 10 s (144 k-points, light settings) to 18 s (144 k-points, spin-polarised, light settings) on 4 vCPUs (AMD EPYC), summing to 59 s.", "r²SCAN single point (11 atoms, 560 k-points): 10 s on 16 vCPUs (AMD EPYC).", "r²SCAN relaxation (11 atoms, 200 k-points, 5 steps): 11 s on 16 vCPUs (AMD EPYC).", "r²SCAN single point with band energies (11 atoms, 200 k-points, bands at 174 k-points): 13 s on 16 vCPUs (AMD EPYC).", "Together these used 14 vCPU-minutes."]}}